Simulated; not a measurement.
{"property": "capture of carriers at a defect's level", "host": "wurtzite GaN", "formula": "GaN", "space_group": "P6_3mc", "defect": "a vacancy of N", "symbol": "v_N", "level": "(+3/+2)", "series": ["Capture at the levels of v_N in wurtzite GaN", "Capture at the (+3/+2) level of v_N in wurtzite GaN, alone and with a neighbouring defect", "Capture at the (+3/+2) level of defects on a site of N in wurtzite GaN", "Capture at the (+3/+2) level of a vacancy on an anion's site, in several hosts"], "method": "Every value is calculated by DFT, and not measured, in our plane-wave PAW DFT code. Each is under its method's name: the screened hybrid HSE06; DD-r²SCAN, which is r²SCAN with a share of 1/ε∞ = 0.184 of unscreened exact exchange; the middle-range hybrid HISS; or plain r²SCAN, whose gap is too narrow. The cell has 156 sites, on r²SCAN's lattice, with one mean-value k-point and smooth cutoffs centred on 480 eV (HSE06 and HISS) and 510 eV (DD-r²SCAN and r²SCAN). Each charge's start came from a search of many sites, shapes and spins in r²SCAN and HSE06, on an earlier build. HSE06 relaxed those starts. To find two states that a downhill path joins, one charge's structure is then given the other charge and relaxed. Each method relaxed both states at those spins, and followed each along the line through the minima, with closed shells kept unpolarised. Lower electronic states were searched for at both minima's structures, and not at the other points. The points take a looser SCF tolerance than the default, which moved a test's energy by under 0.2 meV. Where the carrier leaves its orbital on the defect, the difference of the two curves is extended as a straight line. Levels have Kumagai and Oba's correction (Phys. Rev. B 89, 195205), and count from that method's own band edges. The ions beyond the cell are added, as a second vibration that a point charge displaces, to the relaxation energies, Huang–Rhys factors, light, barriers and cross-sections. Cross-sections follow Alkauskas, Yan and Van de Walle (Phys. Rev. B 90, 075202), on each method's anharmonic curves. All take HSE06's electron–phonon coupling with the bands within 26 meV of the edge, uncorrected for the cell's charge, and a point charge's Sommerfeld factor at HSE06's harmonic mean mass. That analysis is by our own code. There is no spin–orbit coupling, dispersion term, vibrational entropy or narrowing of the gap by vibrations.", "lab_check": {"result": "This kind missed most of the marks that were set before it was compared with measurements. Only its levels passed. The figures are HSE06's, mostly for Si, Ge and GaN, and no gate oxide or silicon nitride was checked.", "levels": "Passed in HSE06 and DD-r²SCAN, and missed in the other two. 55 of 57 were found, and missed by 0.13 eV on average (10% of the gap), and by up to 0.67. DD-r²SCAN's missed by 0.13, HISS's by 0.18 and r²SCAN's by 0.28. Differences within a host missed by 0.14 eV, which is 90% of their mean size, though those over 0.2 eV had the right sign in 93% of pairs. The only three in oxides (Ga₂O₃ and ZnO) were all about 0.4 eV too shallow (34 to 71% of their depth). HSE06's gaps of GaN and AlN are 8% too narrow, and the other hybrids' 5 to 16% too wide. Oxides' gaps may be further off.", "relaxation_energies": "Missed. 20 were too large by 0.17 eV on average (53% of the measured mean), as an offset and not a factor, and the other hybrids' were larger still. In GaN about 0.07 eV of that comes from how the measured ones are defined. Changes within a host were good to 28%, and those over 0.1 eV had the right sign in 96% of pairs. Ten phonon energies were 37% too low, largely as they leave out the ions beyond the cell.", "light": "Missed. All 16 energies were too low, by 0.45 eV on average (17%; DD-r²SCAN's missed by 12% and HISS's by 11%) and by up to 1.3 in ZnO, though changes over 0.2 eV within a host all had the right sign. Ten widths in GaN were within 11% on average, but their order was unreliable.", "cross_sections": "Missed badly. 30 of 44 got a value. The 16 that release under three times their relaxation energy were off by a median factor of 10, and by up to 10⁵. The other 14 were off by a median factor of about 6,000, and by up to 10¹⁰ or more, nearly all too low, as were all 7 at attractive centres.", "barriers": "Missed. The cross-sections' own had a value for only 11, which missed by 0.02 eV on average, or as much as their size. Of the 16 classical barriers on the curves, 8 were under 0.1 eV, and the rest were 0.12 to 2.3 eV. So a high barrier or a small cross-section here doesn't show that the real capture is slow."}, "known_error": "A random sample, of 69 levels of 25 defects, was repeated in HSE06 in a cell about twice as large, at one k-point. In gaps over 2 eV the levels moved by 0.3% of the gap on average, the relaxation energies by 1.5% of their mean and the barriers by 5% of theirs. In narrower gaps those were 1.3%, 7% and 27%, the last mostly in a few cases. Cross-sections typically moved under twofold, but at worst by over 10⁵ (in Ge). By the later, fuller set of those repeats, about one in nine distances between the minima, and one in seven Huang–Rhys factors, moved by 10% or more. Searching 26 crossings in all coordinates changed their barriers by about 20% of their mean, and lowered 5 by over 0.1 eV. In a small cell, VASP's HSE06 repeated 172 sums of the two relaxation energies to 0.3% of their mean in the wider gaps, and to 0.5% in the narrower. In one more it ended in another electronic state, and was 55% higher. A barrier that rests on an extended curve is rough. Searching 61 defects again, with three times the random moves, found a lower state at 7 of their 183 stable charges (4%).", "definitions": "Q is the mass-weighted distance along the straight line from the higher charge's minimum (x = 0) to the lower's (x = 1). A charge's relaxation energy is its energy at the other's structure above its own minimum. Its phonon energy is from the cell's curvature along Q about that minimum, and its Huang–Rhys factor counts the phonons in its relaxation. A barrier on the curves is the least classical energy at which the two states meet, with the carrier at its band's edge. Tunnelling or a crossing off the line can make a real activation energy far lower, and a repulsive centre's field adds to it. Marcus's is (released − λ)²/4λ, for the mean relaxation energy λ, where the two are within twofold. A capture is inverted if it releases more than the final charge's relaxation energy. Light's energies are vertical ones, between the level and that band's edge. They're given where they lie in the gap and both charges keep the carrier on the defect, and don't show that it glows. A width is at half height, for a Gaussian. It takes one vibration along the line for all those in the cell, and so is narrower than they would give wherever soft and stiff ones both take part. A cross-section is for direct capture by many phonons alone, into one final structure, and is the coefficient over √(3kT/m), with the density-of-states mass. It leaves out capture through excited or hydrogen-like states, other vibrations, Auger capture and light, so a real one can be far larger. The carrier is taken to be in its band, though many oxides trap holes by themselves. A host's atom between the sites, with an empty site beside it, has sometimes just swung aside by about 1 Å, with its bonds whole. A small v is a vacancy.", "notes_with_values_in_HSE06_unless_they_name_another_method": ["Some of these results are doubtful; see the notes after them."], "band_gap_eV": {"HSE06": 3.21, "DD-r²SCAN": 3.69, "HISS": 4.06, "r²SCAN": 2.36}, "level_above_valence_band_eV": {"HSE06": 0.49, "DD-r²SCAN": 0.7, "HISS": 0.93, "r²SCAN": -0.1}, "distance_between_the_minima_u½Å": {"HSE06": 3.84, "DD-r²SCAN": 3.76, "HISS": 3.7, "r²SCAN": 3.77}, "longest_move_of_an_atom_Å": {"HSE06": 0.22, "DD-r²SCAN": 0.22, "HISS": 0.21, "r²SCAN": 0.22}, "part_of_each_relaxation_energy_from_ions_beyond_the_cell_eV": 0.14, "states": [{"charge": 3, "net_spin_μB": 0, "structure_in_HSE06": "A 4-fold site of N is empty.", "relaxation_energy_eV": {"HSE06": 0.84, "DD-r²SCAN": 0.86, "HISS": 0.93, "r²SCAN": 0.73}, "phonon_energy_meV": {"HSE06": 20, "DD-r²SCAN": 20, "HISS": 22, "r²SCAN": 19}, "Huang_Rhys_factor": {"HSE06": 37.0, "DD-r²SCAN": 37.0, "HISS": 38.0, "r²SCAN": 32.0}}, {"charge": 2, "net_spin_μB": 1, "structure_in_HSE06": "A 4-fold site of N is empty.", "relaxation_energy_eV": {"HSE06": 0.95, "DD-r²SCAN": 0.95, "HISS": 0.99, "r²SCAN": 0.87}, "phonon_energy_meV": {"HSE06": 22, "DD-r²SCAN": 23, "HISS": 24, "r²SCAN": 21}, "Huang_Rhys_factor": {"HSE06": 38.0, "DD-r²SCAN": 37.0, "HISS": 38.0, "r²SCAN": 36.0}}], "electron_capture": {"reaction": "v_N(+3) + e⁻ → v_N(+2)", "centre": "attractive", "energy_released_eV": {"HSE06": 2.72, "DD-r²SCAN": 2.99, "HISS": 3.13, "r²SCAN": 2.47}, "barrier_rests_on_an_extended_curve_in": "HSE06, DD-r²SCAN, HISS and r²SCAN", "Marcus's_barrier_eV": {"HSE06": 0.93, "DD-r²SCAN": 1.2, "HISS": 1.22, "r²SCAN": 0.86}, "emitted_light_eV": {"HSE06": 1.77, "DD-r²SCAN": 2.04, "HISS": 2.13, "r²SCAN": 1.59}, "its_width_at_0_K_eV": {"HSE06": 0.41, "DD-r²SCAN": 0.41, "HISS": 0.42, "r²SCAN": 0.4}, "absorbed_light_that_frees_the_carrier_eV": {"HISS": 4.05}, "doubts_on_the_cross_section": "An attractive centre often captures much faster through its hydrogen-like states.", "direct_multiphonon_cross_section_at_300_K_cm²": {"HSE06": 3.1e-21, "DD-r²SCAN": 9.1e-24, "HISS": 1.9e-24, "r²SCAN": 6.2e-20}, "its_range_among_the_hybrids_in_decades": 3.2, "in_HSE06": {"coupling_eV_per_u½Å": 0.064, "coupling_taken_at": "v_N(+2)", "Sommerfeld_factor_at_300_K": 22.0, "coefficient_at_300_K_cm³_per_s": 8e-14, "cross_section_cm²": {"150 K": 3.9e-23, "450 K": 1.2e-19}, "its_activation_energy_near_300_K_eV": 0.22}}, "hole_capture": {"reaction": "v_N(+2) + h⁺ → v_N(+3)", "centre": "repulsive", "energy_released_eV": {"HSE06": 0.49, "DD-r²SCAN": 0.7, "HISS": 0.93, "r²SCAN": -0.1}, "barrier_on_the_curves_eV": {"HSE06": 0.04, "DD-r²SCAN": 0.01, "HISS": 0.0}, "Marcus's_barrier_eV": {"HSE06": 0.05, "DD-r²SCAN": 0.01, "HISS": 0.0, "r²SCAN": 0.26}, "absorbed_light_that_frees_the_carrier_eV": {"HSE06": 1.44, "DD-r²SCAN": 1.65, "HISS": 1.93, "r²SCAN": 0.77}, "doubts_on_the_cross_section": "The coupling along the line is very weak, as it is where symmetry forbids it, so other vibrations, or a band just past the edge, may carry the capture. With the coupling at v_N(+2) instead, HSE06 gives 3.9e-23 cm². A point charge overstates the repulsion of so heavy or weakly screened a carrier.", "direct_multiphonon_cross_section_at_300_K_cm²": {"HSE06": 5.3e-22, "DD-r²SCAN": 2e-21, "HISS": 2.8e-21, "r²SCAN": "under 1e-24"}, "its_range_among_the_hybrids_in_decades": 0.7, "in_HSE06": {"coupling_eV_per_u½Å": 0.001, "coupling_taken_at": "v_N(+3)", "Sommerfeld_factor_at_300_K": 7.2e-05, "coefficient_at_300_K_cm³_per_s": 5.3e-15, "cross_section_cm²": {"150 K": 1.7e-23, "450 K": 2.5e-21}, "its_activation_energy_near_300_K_eV": 0.11}}, "agreement_between_methods": {"the_level_lies": {"in the gap's lower half": "HSE06, DD-r²SCAN and HISS", "outside the gap": "r²SCAN"}, "the_lower_barrier_on_the_curves_is": {"the hole's": "HSE06, DD-r²SCAN, HISS and r²SCAN"}, "the_electron's_capture_is": {"inverted": "HSE06, DD-r²SCAN, HISS and r²SCAN"}, "the_hole's_capture_is": {"not inverted": "HSE06, DD-r²SCAN and r²SCAN", "inverted": "HISS"}, "range_of_λ_among_the_hybrids_as_percent_of_its_mean": 7}, "atoms_in_HSE06": {"orbital_that_takes_the_carrier": "By Löwdin's projections at x = 0.5 and one k-point, which can make like atoms differ, it has 15% on Ga3 (mostly p), 15% on Ga2 (mostly p), 15% on Ga1 (mostly p) and 10% on Ga4 (mostly p), and 6% on the half of the atoms that is furthest from the defect.", "bonds_and_near_distances_that_change_most_Å_from_+3_to_+2": ["Ga2–Ga3 3.887 → 3.522", "Ga1–Ga3 3.882 → 3.520", "Ga2–Ga1 3.881 → 3.521", "N1–Ga1 1.860 → 1.891", "Ga1–N3 1.862 → 1.892", "N5–Ga2 1.860 → 1.891", "N4–Ga3 1.861 → 1.891", "Ga3–N6 1.861 → 1.891", "Ga2–N2 1.862 → 1.892"], "shortest_distances_between_a_vacancy's_neighbours_Å": ["Ga–Ga 3.88 → 3.52 (3.18 in the perfect crystal)", "Ga–Ga 3.88 → 3.52 (3.18 in the perfect crystal)", "Ga–Ga 3.89 → 3.52 (3.18 in the perfect crystal)", "Ga–Ga 3.94 → 3.58 (3.18 in the perfect crystal)", "Ga–Ga 3.94 → 3.58 (3.18 in the perfect crystal)", "Ga–Ga 3.94 → 3.58 (3.18 in the perfect crystal)"], "columns": "atom | place at x = 0, in Å from the defect's middle | move to x = 1, in Å | moments at x = 0 and 1, in μB | Bader charges likewise", "nearest_atoms": ["Ga1 | 0.00 2.24 0.77 | 0.00 -0.21 -0.07 | 0.00 0.15 | 1.58 1.43", "Ga2 | 1.94 -1.12 0.77 | -0.18 0.10 -0.07 | 0.00 0.15 | 1.58 1.43", "Ga3 | -1.94 -1.12 0.77 | 0.18 0.10 -0.07 | 0.00 0.15 | 1.58 1.43", "Ga4 | 0.00 0.00 -2.46 | 0.00 0.00 0.22 | 0.00 0.11 | 1.61 1.51", "N1 | 1.61 2.75 -0.01 | -0.01 -0.01 0.00 | 0.00 0.03 | -1.66 -1.66", "N2 | 1.58 -2.77 -0.01 | 0.00 0.01 0.00 | 0.00 0.03 | -1.66 -1.67", "N3 | -1.61 2.76 -0.01 | 0.01 -0.01 0.00 | 0.00 0.03 | -1.66 -1.66", "N4 | -1.59 -2.77 -0.01 | 0.00 0.01 0.00 | 0.00 0.03 | -1.66 -1.66", "N5 | 3.19 0.01 -0.01 | -0.01 0.00 0.00 | 0.00 0.02 | -1.66 -1.67", "N6 | -3.20 0.01 -0.01 | 0.01 0.00 0.00 | 0.00 0.02 | -1.66 -1.67"]}, "curves_in_HSE06": {"columns": "x | Q in u½Å | the cell's energy in eV above its own minimum, of v_N(+3) | of v_N(+2). Brackets mark a point that the curve leaves out, as one charge's electrons are changing their state there or before it, and a dash one that wasn't obtained.", "points": ["-1.94 | -7.45 | 2.607 | –", "-1.42 | -5.46 | 1.399 | (3.821)", "-0.92 | -3.55 | 0.597 | (2.739)", "-0.44 | -1.70 | 0.138 | 1.622", "0.00 | 0.00 | 0.000 | 0.809", "0.25 | 0.96 | 0.044 | 0.464", "0.50 | 1.92 | 0.176 | 0.210", "0.75 | 2.88 | 0.396 | 0.053", "1.00 | 3.84 | 0.701 | 0.000", "1.41 | 5.41 | 1.357 | 0.144", "1.83 | 7.03 | (2.073) | 0.597", "2.28 | 8.75 | – | 1.127", "3.63 | 13.93 | – | 5.008"]}, "host_crystal": {"primitive_cell_Å": ["3.1839 0.0000 0.0000", "-1.5920 2.7574 0.0000", "0.0000 0.0000 5.1846"], "supercell_matrix": [[3, -1, 1], [-2, -3, 2], [1, -2, -2]], "nearest_image_Å": 12.6, "means_over_directions_in_r²SCAN": {"optical_permittivity": 5.43, "static_permittivity": 9.95, "mean_longitudinal_optical_phonon_meV": 91}, "masses_of_one_band_and_valley_in_HSE06": {"electron": {"density_of_states": 0.2, "harmonic_mean": 0.2}, "hole": {"density_of_states": 1.4, "harmonic_mean": 0.51}}}, "notes_on_the_results": {"notes_with_values_in_HSE06_unless_they_name_another_method": ["v_N(+2) is never the lowest charge (a negative U), by at least 0.04 eV: +3 and +1 are equal at 0.45 eV from the valence band's edge.", "In r²SCAN the level lies outside the gap, so one of the two charges would give up its carrier to a band."]}, "run_times": ["HSE06 relaxation and search for lower electronic states in our DFT code, 2 runs (155 atoms): 19 to 24 s each on one H100.", "HSE06 relaxation and search for lower electronic states in our DFT code (155 atoms): 22 s on one H200.", "HSE06 in our DFT code: both charges' relaxations, the points of both curves, and the searches for lower electronic states (155 atoms): 164 s on one H200.", "HSE06 relaxation of the perfect supercell, and band edges in the primitive cell, in our DFT code (156 atoms): 19 s on one H200.", "HSE06 electron–phonon couplings with the band edges in our DFT code (155 atoms): 135 s on one H200.", "DD-r²SCAN in our DFT code: both charges' relaxations, the points of both curves, and the searches for lower electronic states (155 atoms): 202 s on one H200.", "DD-r²SCAN relaxation of the perfect supercell, and band edges in the primitive cell, in our DFT code (156 atoms): 17 s on one H200.", "HISS in our DFT code: both charges' relaxations, the points of both curves, and the searches for lower electronic states (155 atoms): 195 s on one H200.", "HISS relaxation of the perfect supercell, and band edges in the primitive cell, in our DFT code (156 atoms): 28 s on one H200.", "r²SCAN in our DFT code: both charges' relaxations, the points of both curves, and the searches for lower electronic states (155 atoms): 343 s on 32 vCPUs (AMD EPYC).", "r²SCAN relaxation of the perfect supercell, and band edges in the primitive cell, in our DFT code (156 atoms): 12 s on one H200."]}